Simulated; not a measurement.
{"formula": "La4GaSe3", "space_group": "Pm-3m", "property": "electric field gradients and quadrupole couplings", "method": {"name": "r²SCAN+rVV10", "program": "dft", "known_error": "In our tests on 74 crystals, 83 quadrupole couplings of various elements lay typically 10% from the measured ones, and within 25% four times in five, though small ones can be far off."}, "notes": ["The gradients are for atoms at rest. Vzz is the tensor's principal value of largest size. A coupling is the size of eQVzz/h, for the isotope's tabulated quadrupole moment Q (Stone, IAEA, INDC(NDS)-0833, 2021). A site's number counts its element's sites in the structure's order."], "caution": "Some of these results are doubtful; see the notes after them.", "values": {"sites": {"La1": {"Vzz_1e21_V_per_m2": 0.0}, "La2": {"Vzz_1e21_V_per_m2": -5.19, "asymmetry": 0.0, "Vzz_axis": "along ⟨100⟩ (towards a neighbouring Ga)", "isotope": "139La", "quadrupole_coupling_size_MHz": 25.8, "highest_NQR_line_MHz": 5.53}, "Ga": {"Vzz_1e21_V_per_m2": 0.0}, "Se": {"Vzz_1e21_V_per_m2": 3.32, "asymmetry": 0.0}}}, "structure": {"cell": {"a": 6.127}, "sites": [["La", "1a", 0, 0, 0], ["La", "3c", 0, 0.5, 0.5], ["Ga", "1b", 0.5, 0.5, 0.5], ["Se", "3d", 0.5, 0, 0]], "relaxed_in": "r²SCAN+rVV10", "starting_structure": "a calculated one from the Alexandria database"}, "ground_state": {"method": "r²SCAN+rVV10", "program": "dft", "energy_above_hull_meV_per_atom": 0, "magnetic_order": "none"}, "notes_on_the_results": {"notes": ["At Se, a coarser mesh of k-points may change the gradient by up to a quarter, or by 0.04 × 10²¹ V/m² where it is small."]}, "run_times": {"this_property": ["r²SCAN+rVV10 single point with electric field gradients (8 atoms, 2,048 k-points): 12 s on 16 vCPUs (AMD EPYC).", "r²SCAN+rVV10 single point with electric field gradients (8 atoms, 864 k-points): 16 s on 4 vCPUs (AMD EPYC).", "Together these used 4.3 vCPU-minutes."]}}